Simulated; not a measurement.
{"formula": "La2VAgN", "space_group": "P4/mmm", "property": "magnetic ground state among collinear orders", "method": {"name": "r²SCAN", "program": "dft", "known_error": "On metals of V to Ni other than oxides and halides in our tests, it told rightly whether a magnet has a net moment or is an antiferromagnet in 82 of 96, made strong magnets' net moments 14% too large on average, and gave moments to 13 of 22 that have no magnetic order. Its competing phases and elements may have used any of our builds. Put on one zero, their energies agreed within 0.13 meV per atom in nine of ten, but about one magnetic run in fifty ended in another state."}, "notes": ["The moments are spins alone, and a site's is that within a sphere whose radius is about 0.4 of its atom's shortest bond.", "Moments that are too large can reverse the polarisation's sign, as they do in iron.", "In our tests r²SCAN made most magnetic metals' net moments too large, a few by over half. A weak moment can be several times too large, and even a large one may not be real."], "caution": "Some of these results are doubtful; see the notes after them.", "structure": {"cell": {"a": 5.336, "c": 3.883}, "sites": [["La", "2e", 0, 0.5, 0.5], ["V", "1a", 0, 0, 0], ["Ag", "1c", 0.5, 0.5, 0], ["N", "1b", 0, 0, 0.5]], "relaxed_in": "r²SCAN", "starting_structure": "a calculated one from the Alexandria database"}, "values": {"magnetic_order": "ferromagnetic", "kind_of_order_is_decided_in_this_method": true, "net_moment_μB_per_formula_unit": 2.36, "magnetisation_T": 0.25, "site_moments_μB": {"La": 0.04, "V": 1.51, "Ag": -0.03, "N": -0.15}, "spin_polarisation_at_fermi_level_percent": -1, "list_of_orders": [{"order": "parallel spins", "energy_meV_per_magnetic_atom": 0}, {"order": "spins opposed in none of the V–V pairs at 3.88 Å and all at 5.34 Å", "energy_meV_per_magnetic_atom": 6.0}, {"order": "spins opposed in none of the V–V pairs at 3.88 Å and 1/4 at 5.34 Å", "energy_meV_per_magnetic_atom": 14.2}, {"order": "spins opposed in none of the V–V pairs at 3.88 Å and half at 5.34 Å", "energy_meV_per_magnetic_atom": 33}, {"order": "spins opposed in all of the V–V pairs at 3.88 Å and half at 5.34 Å (1.2 μB on V)", "energy_meV_per_magnetic_atom": 268}]}, "ground_state": {"method": "r²SCAN", "program": "dft", "energy_above_hull_meV_per_atom": 35}, "notes_on_the_results": {"notes": ["By their coarse meshes of k-points, the list's energies can be several meV off.", "The polarisation is averaged over about 0.1 eV, and is negative since it favours the minority spin.", "The pairs that N bridges at over 140° are V–N–V at 3.88 Å (180°).", "This is the lowest state found from eight collinear starts. The list's distances and energies, per V, are from rougher runs with fewer k-points, on the structure relaxed from parallel spins. With the full k-points, and relaxed only where that promised a gain, the best other state lies 8.8 meV per V higher. The list leaves out further states, from +269 up."]}}